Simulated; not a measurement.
{"formula": "C12H9Cl2N3O4", "space_group": "P-1", "property": "Bader charges", "method": {"name": "r²SCAN+rVV10, with Bader's analysis of the density", "program": "our DFT code", "known_error": "In our tests on over 100 crystals, our DFT code's and VASP's mean charges of an element differed by 0.01 e in the median, and by about 0.3 e at most, in perchlorates, where our DFT code's match a calculation with all the electrons."}, "notes": ["Sites are numbered by element in the order of the structure's list, and are given only where an element's atoms differ by 0.05 e or more.", "A Bader charge is not an oxidation state: in a salt it's usually smaller, and in an alloy it also counts how the atoms share the space.", "Our own script averages the atoms' charges, and gives any maximum of the density on a bond between two like atoms of a non-metal or metalloid to those atoms.", "The remaining notes are on the crystal's structure and ground state.", "In a crystal of molecules, the gap in r²SCAN+rVV10 was typically 35 to 45% narrower than by G₀W₀ in our tests."], "structure": {"cell": {"a": 6.854, "b": 9.43, "c": 10.658, "alpha": 97.63, "beta": 99.06, "gamma": 110.28}, "sites": [["C", "2i", 0.0072, 0.128, 0.2227], ["C", "2i", 0.0092, 0.2872, 0.273], ["C", "2i", 0.04, 0.3042, 0.5975], ["C", "2i", 0.0552, 0.1728, 0.8994], ["C", "2i", 0.1371, 0.922, 0.1826], ["C", "2i", 0.1733, 0.0714, 0.2455], ["C", "2i", 0.1871, 0.9708, 0.8579], ["C", "2i", 0.2206, 0.1187, 0.9188], ["C", "2i", 0.2508, 0.1627, 0.6047], ["C", "2i", 0.3864, 0.4163, 0.7283], ["C", "2i", 0.3924, 0.1501, 0.3342], ["C", "2i", 0.4198, 0.2837, 0.6917], ["H", "2i", 0.1668, 0.5831, 0.4188], ["H", "2i", 0.1743, 0.5297, 0.7092], ["H", "2i", 0.2588, 0.7716, 0.5131], ["H", "2i", 0.2658, 0.8808, 0.1999], ["H", "2i", 0.2664, 0.0541, 0.5716], ["H", "2i", 0.3149, 0.9285, 0.8725], ["H", "2i", 0.3352, 0.3411, 0.3688], ["H", "2i", 0.4303, 0.7267, 0.2731], ["H", "2i", 0.5031, 0.5179, 0.7948], ["O", "2i", 0.157, 0.6894, 0.7619], ["O", "2i", 0.1775, 0.3911, 0.346], ["O", "2i", 0.4589, 0.296, 0.3864], ["O", "2i", 0.4952, 0.9245, 0.6434], ["N", "2i", 0.0659, 0.1716, 0.5584], ["N", "2i", 0.1438, 0.6831, 0.4454], ["N", "2i", 0.1985, 0.4257, 0.681], ["Cl", "2i", 0.0873, 0.3557, 0.9741], ["Cl", "2i", 0.4661, 0.2308, 0.017]], "relaxed_in": "r²SCAN+rVV10", "starting_structure": "a measured one from the Crystallography Open Database"}, "values": {"mean_charges_e": {"C": 0.54, "H": 0.32, "O": -1.25, "N": -1.32, "Cl": -0.21}, "charges_of_unlike_sites_e": {"C1": -0.01, "C2": 1.75, "C3": 1.71, "C4": 0.08, "C5": 0.03, "C6": -0.01, "C7": 0.04, "C8": 0.09, "C9": 0.62, "C10": 0.48, "C11": 1.72, "C12": 0.04, "H1": 0.51, "H2": 0.57, "H3": 0.52, "H4": 0.11, "H5": 0.14, "H6": 0.14, "H7": 0.66, "H8": 0.09, "H9": 0.13, "N1": -1.25, "N2": -1.34, "N3": -1.38}, "mean_basin_volumes_Å3": {"C": 8.5, "H": 4.2, "O": 16.4, "N": 14.9, "Cl": 30.0}}, "ground_state": {"method": "r²SCAN+rVV10", "program": "our DFT code", "energy_above_hull_meV_per_atom": 245, "magnetic_order": "none"}, "run_times": {"this_property": ["Our DFT code, r²SCAN+rVV10 single point with Bader charges (60 atoms, 72 k-points): 33 s on 16 vCPUs (AMD EPYC)."]}}